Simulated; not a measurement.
{"formula": "Ni2O(SO4)", "space_group": "C2/m", "property": "band gap", "method": {"name": "HSE06, without phonons or spin–orbit coupling", "program": "dft", "known_error": "In our tests on 44 magnetic insulators of 3d metals, HSE06 missed the measured gap, mostly an edge of absorption, by 0.7 eV on average, and was usually too wide."}, "notes": ["Whether the gap is direct is judged in the zone of the magnetic cell, which is twice as large as the crystal's primitive cell and folds its bands.", "Excitations within a partly filled d shell can absorb light far below this gap.", "The remaining notes are on the crystal's structure and ground state.", "r²SCAN+U can choose the wrong magnetic order, or give one to a crystal that really has none."], "values": {"band_gap_eV": 3.99, "gap_type": "direct", "least_direct_gap_eV": 3.99, "sizes_of_the_largest_moments_within_atomic_spheres_μB": {"Ni": 1.7, "O": 0.2}}, "structure": {"cell": {"a": 9.382, "b": 6.318, "c": 7.553, "beta": 119.96}, "sites": [["Ni", "4e", 0.25, 0.25, 0], ["Ni", "4i", 0.0617, 0, 0.217], ["S", "4i", 0.386, 0, 0.7012], ["O", "4i", 0.1545, 0, 0.0391], ["O", "4i", 0.2799, 0, 0.4807], ["O", "4i", 0.2894, 0, 0.8085], ["O", "8j", -0.0044, 0.3103, 0.7651]], "relaxed_in": "r²SCAN+U (U = 2.4 eV on Ni)", "starting_structure": "a calculated one from the Open Quantum Materials Database"}, "ground_state": {"method": "r²SCAN+U", "program": "dft", "energy_above_hull_meV_per_atom": 68, "band_gap_eV": 2.75, "magnetic_order": "antiferromagnetic"}, "run_times": {"this_property": ["HSE06 single point with band energies (32 atoms, 30 k-points, bands at 5 k-points, spin-polarised): 1.8 min on 16 vCPUs (Intel Xeon)."]}}